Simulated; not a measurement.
{"formula": "Sc2Ti2O5S2", "space_group": "I4/mmm", "property": "orbital make-up of the electronic states", "method": {"name": "r²SCAN, with Löwdin's projections of the states", "program": "our DFT code", "known_error": "In our tests on 61 crystals, our DFT code and VASP agreed within 0.05 eV on a centre and 1 point on a share nine times in ten, but another choice of orbitals often changes a share by 10 to 60% of itself, and typically moves a centre by 0.1 eV, or by 0.3 for an early metal's d and 0.7 for a metal's p."}, "notes": ["Our DFT code projects the states on free atoms' orbitals, made orthogonal by Löwdin's method, and our own script averages over energy, so counts and shares are approximate.", "A shell's centre is the mean energy of the middle 80% of its filled states, over all its element's atoms, and its marks are the means around their 10% and 90% points. Its count includes its share of the bonds, so a formally empty shell has one too.", "What a shell has below the lowest energy that is counted, as in the 2s bands of N, O and F, is left out, so its count can be short.", "Energies are from the valence-band top, and states are counted down to −12 eV. A shell may have gaps between its marks, so its centre is a mean and needn't be a level. Weight in a distant band can pull a mark far out, and the centre too.", "The shares of the highest filled and the lowest empty state are means over any states that are degenerate with them. Those within 0.3 eV can differ, since a flatter band nearby can outweigh that state.", "The rest of the states lies in shells that aren't named, such as most elements' outer s, or in no orbital, as between the atoms. Most metals' empty p shells aren't projected on, so their neighbours' counts and shares take in part of that weight.", "The d shell of Sc is wide enough to take in part of the neighbours' states, so its weight in the filled states can be too high."], "values": {"filled_shells": {"Sc 3d": {"electrons_per_atom": 1.4, "centre_eV": -3.1, "lower_mark_eV": -7.3, "upper_mark_eV": -0.9}, "Ti 3d": {"electrons_per_atom": 2.0, "centre_eV": -5.46, "lower_mark_eV": -6.3, "upper_mark_eV": -3.4}, "O 2p": {"electrons_per_atom": 4.9, "centre_eV": -4.62, "lower_mark_eV": -6.2, "upper_mark_eV": -2.7}, "S 3p": {"electrons_per_atom": 4.8, "centre_eV": -2.12, "lower_mark_eV": -4.6, "upper_mark_eV": -0.6}}, "shares_within_0.3_eV_of_the_valence_band_top_percent": {"S 3p": 85, "Sc 3d": 9, "O 2p": 3, "Ti 3d": 1, "the rest": 3}, "shares_within_0.3_eV_of_the_conduction_band_bottom_percent": {"Ti 3d": 91, "Sc 3d": 6, "O 2p": 2}, "shares_of_the_highest_filled_state_percent": {"S 3p": 90, "Sc 3d": 5, "O 2p": 3, "the rest": 2}, "shares_of_the_lowest_empty_state_percent": {"Ti 3d": 94, "Sc 3d": 6}}, "structure": {"cell": {"a": 3.661, "c": 22.464}, "sites": [["Sc", "4e", 0, 0, 0.3312], ["Ti", "4e", 0, 0, 0.0803], ["O", "2a", 0, 0, 0], ["O", "8g", 0, 0.5, 0.1046], ["S", "4e", 0, 0, 0.2088]], "relaxed_in": "r²SCAN", "starting_structure": "a calculated one from the Alexandria database"}, "ground_state": {"method": "r²SCAN", "program": "our DFT code", "energy_above_hull_meV_per_atom": 64, "magnetic_order": "none"}, "notes_on_the_results": {"notes": ["The remaining notes are on the crystal's structure and ground state.", "At its size, the gap in r²SCAN is typically 20 to 40% too narrow, by our tests, and can be under half the real one."]}, "run_times": {"this_property": ["Our DFT code, r²SCAN single point with density of states (11 atoms, 8×8×8 k-mesh, 15×15×15 k-mesh for the density of states): 21 s on 16 vCPUs (AMD EPYC)."]}}